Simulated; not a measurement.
{"material": "amorphous Sc₀.₈Y₀.₂O₁.₅ on GaN", "family": "amorphous insulators on GaN and silicon carbide", "design": {"channel": "GaN", "host": "Sc", "guest": "Y", "share": 0.2, "nitrogen": 0}, "what": "one periodic stack of amorphous Sc₀.₈Y₀.₂O₁.₅ and GaN(0001), with two interfaces", "formula": "Ga120Sc35Y9H18N120O75", "method": "Quenched from the melt with the learned potential PET-MAD, and partly relaxed in r²SCAN with the channel's inner planes held. The barriers use this stack's line-up, HSE06 edges for the channel, and dielectric-dependent PBE0 edges for the vibrating glass. The channel is two mirrored halves, whose backs are capped with hydrogen and face each other across a gap.", "check_against_measurements": {"summary": "Barriers for holes were compared with 18 photoemission values from three groups, mostly of simple oxides on GaN. A change of insulator within one group's values was 0.63 eV off, against 1.03 eV for predicting no change, but among the metal oxides alone it was hardly better than predicting no change. Barriers for electrons failed the same check (1.6 eV off, no better than no change), and oxynitrides, the interface's own dipole and the other properties are unchecked.", "properties": {"barrier for holes": {"bar": "missed, with an error in a change of 0.63 eV, where 0.5 was allowed and predicting no change gives 1.03", "least_change_taken_as_resolved": "0.65 eV"}}, "failed": {"barrier for electrons": "an error in a change of 1.63 eV, against a bar of 0.50 and 1.60 for predicting no change"}}, "known_limit": "Against 12 measured cases on GaN and SiC, ten of this method's conduction edges were within about 0.8 eV, as often high as low. MgO's was about 3 eV too low, and that of an oxide of Al and Ti 1.5 eV too high. So a change in the barrier for electrons between insulators was no better than predicting none.", "caveats": ["By our own rule, a cell is partly crystallised if its cations' strongest Bragg peak is over half a perfect crystal's. Glassy ones have 0.15 to 0.4 of it, and some lie between.", "The hybrid's gaps of these glasses can miss those of real films by about 2 eV either way. Silica's is 9.9 eV against a measured 8.9 (Afanas'ev and Stesmans, 2000), and MgO's barriers on GaN are 2.3 eV for holes and 0.1 for electrons, against a measured 1.2 and 2.8 (Supardan and colleagues, 2019)."], "quench_ps": 13.8, "partly_crystallised": false, "strongest_bragg_peak_of_the_cations": 0.258, "barriers_ev": {"electrons": 1.399, "holes": 1.401}, "r2scan_gap_at_one_k_point_ev": 2.414, "largest_force_left_ev_angstrom": 0.041, "structure_from_learned_potential": {"lattice_angstrom": [[9.567, 5.524, 0.0], [-9.567, 5.524, 0.0], [0.0, 0.0, 46.945]], "sites_fractional": [["Ga", 0.004, 0.5006, 0.5897], ["Ga", 0.1733, 0.838, 0.5986], ["Ga", 0.004, 0.0011, 0.5986], ["Ga", 0.1738, 0.3345, 0.5992], ["Ga", 0.3365, 0.6642, 0.5982], ["Ga", 0.3385, 0.1677, 0.5968], ["Ga", 0.5081, 0.504, 0.5965], ["Ga", 0.6721, 0.834, 0.5994], ["Ga", 0.5041, 0.9998, 0.5974], ["Ga", 0.6739, 0.3341, 0.5979], ["Ga", 0.8405, 0.6698, 0.5985], ["Ga", 0.8355, 0.1624, 0.5986], ["N", 0.1703, 0.6697, 0.5838], ["N", 0.3386, 0.0009, 0.5836], ["N", 0.1695, 0.166, 0.5841], ["N", 0.3381, 0.4999, 0.5835], ["N", 0.5054, 0.8333, 0.5845], ["N", 0.508, 0.3352, 0.5839], ["N", 0.6751, 0.6706, 0.5842], ["N", 0.8368, 0.9985, 0.584], ["N", 0.6713, 0.1664, 0.5838], ["N", 0.8376, 0.5032, 0.5832], ["N", 0.0054, 0.8348, 0.5842], ["N", 0.0036, 0.3317, 0.5849], ["Ga", 0.1693, 0.6695, 0.5417], ["Ga", 0.3342, 0.0003, 0.5423], ["Ga", 0.1667, 0.1661, 0.5427], ["Ga", 0.3337, 0.4999, 0.5425], ["Ga", 0.5015, 0.8336, 0.5429], ["Ga", 0.5009, 0.3335, 0.5424], ["Ga", 0.6678, 0.6679, 0.5426], ["Ga", 0.8334, 0.9989, 0.5428], ["Ga", 0.6671, 0.1663, 0.5426], ["Ga", 0.8318, 0.5006, 0.5415], ["Ga", 0.0007, 0.8338, 0.5429], ["Ga", 0.0003, 0.3305, 0.5421], ["N", 0.0, 0.5, 0.5287], ["N", 0.1667, 0.8333, 0.5287], ["N", 0.0, 0.0, 0.5287], ["N", 0.1667, 0.3333, 0.5287], ["N", 0.3333, 0.6667, 0.5287], ["N", 0.3333, 0.1667, 0.5287], ["N", 0.5, 0.5, 0.5287], ["N", 0.6667, 0.8333, 0.5287], ["N", 0.5, 0.0, 0.5287], ["N", 0.6667, 0.3333, 0.5287], ["N", 0.8333, 0.6667, 0.5287], ["N", 0.8333, 0.1667, 0.5287], ["Ga", 0.0, 0.5, 0.487], ["Ga", 0.1667, 0.8333, 0.487], ["Ga", 0.0, 0.0, 0.487], ["Ga", 0.1667, 0.3333, 0.487], ["Ga", 0.3333, 0.6667, 0.487], ["Ga", 0.3333, 0.1667, 0.487], ["Ga", 0.5, 0.5, 0.487], ["Ga", 0.6667, 0.8333, 0.487], ["Ga", 0.5, 0.0, 0.487], ["Ga", 0.6667, 0.3333, 0.487], ["Ga", 0.8333, 0.6667, 0.487], ["Ga", 0.8333, 0.1667, 0.487], ["N", 0.1667, 0.6667, 0.4734], ["N", 0.3333, 1.0, 0.4734], ["N", 0.1667, 0.1667, 0.4734], ["N", 0.3333, 0.5, 0.4734], ["N", 0.5, 0.8333, 0.4734], ["N", 0.5, 0.3333, 0.4734], ["N", 0.6667, 0.6667, 0.4734], ["N", 0.8333, 1.0, 0.4734], ["N", 0.6667, 0.1667, 0.4734], ["N", 0.8333, 0.5, 0.4734], ["N", 0.0, 0.8333, 0.4734], ["N", 1.0, 0.3333, 0.4734], ["Ga", 0.1667, 0.6667, 0.4317], ["Ga", 0.3333, 1.0, 0.4317], ["Ga", 0.1667, 0.1667, 0.4317], ["Ga", 0.3333, 0.5, 0.4317], ["Ga", 0.5, 0.8333, 0.4317], ["Ga", 0.5, 0.3333, 0.4317], ["Ga", 0.6667, 0.6667, 0.4317], ["Ga", 0.8333, 1.0, 0.4317], ["Ga", 0.6667, 0.1667, 0.4317], ["Ga", 0.8333, 0.5, 0.4317], ["Ga", 0.0, 0.8333, 0.4317], ["Ga", 1.0, 0.3333, 0.4317], ["N", 0.0, 0.5, 0.4181], ["N", 0.1667, 0.8333, 0.4181], ["N", 0.0, 0.0, 0.4181], ["N", 0.1667, 0.3333, 0.4181], ["N", 0.3333, 0.6667, 0.4181], ["N", 0.3333, 0.1667, 0.4181], ["N", 0.5, 0.5, 0.4181], ["N", 0.6667, 0.8333, 0.4181], ["N", 0.5, 0.0, 0.4181], ["N", 0.6667, 0.3333, 0.4181], ["N", 0.8333, 0.6667, 0.4181], ["N", 0.8333, 0.1667, 0.4181], ["Ga", 0.0, 0.5, 0.3764], ["Ga", 0.1667, 0.8333, 0.3764], ["Ga", 0.0, 0.0, 0.3764], ["Ga", 0.1667, 0.3333, 0.3764], ["Ga", 0.3333, 0.6667, 0.3764], ["Ga", 0.3333, 0.1667, 0.3764], ["Ga", 0.5, 0.5, 0.3764], ["Ga", 0.6667, 0.8333, 0.3764], ["Ga", 0.5, 0.0, 0.3764], ["Ga", 0.6667, 0.3333, 0.3764], ["Ga", 0.8333, 0.6667, 0.3764], ["Ga", 0.8333, 0.1667, 0.3764], ["N", 0.1667, 0.6667, 0.3627], ["N", 0.3333, 1.0, 0.3627], ["N", 0.1667, 0.1667, 0.3627], ["N", 0.3333, 0.5, 0.3627], ["N", 0.5, 0.8333, 0.3627], ["N", 0.5, 0.3333, 0.3627], ["N", 0.6667, 0.6667, 0.3627], ["N", 0.8333, 1.0, 0.3627], ["N", 0.6667, 0.1667, 0.3627], ["N", 0.8333, 0.5, 0.3627], ["N", 0.0, 0.8333, 0.3627], ["N", 1.0, 0.3333, 0.3627], ["H", 0.3333, 1.0, 0.341], ["H", 0.1667, 0.1667, 0.341], ["H", 0.3333, 0.5, 0.341], ["H", 0.5, 0.8333, 0.341], ["H", 0.6667, 0.6667, 0.341], ["H", 0.6667, 0.1667, 0.341], ["H", 0.8333, 0.5, 0.341], ["H", 0.0, 0.8333, 0.341], ["H", 1.0, 0.3333, 0.341], ["Ga", 0.9989, 0.4987, 0.002], ["Ga", 0.1651, 0.8305, 0.0], ["Ga", 0.9982, 0.998, 0.9996], ["Ga", 0.1673, 0.3325, 0.9993], ["Ga", 0.333, 0.6662, 0.0002], ["Ga", 0.3309, 0.1649, 0.9992], ["Ga", 0.4977, 0.4979, 0.9997], ["Ga", 0.6647, 0.8326, 0.9984], ["Ga", 0.5026, 0.9991, 0.9994], ["Ga", 0.6668, 0.3291, 0.9998], ["Ga", 0.8341, 0.6664, 0.0004], ["Ga", 0.8408, 0.1691, 0.0005], ["N", 0.1666, 0.6664, 0.014], ["N", 0.3338, 0.9987, 0.0126], ["N", 0.1643, 0.165, 0.0135], ["N", 0.3329, 0.4991, 0.0136], ["N", 0.501, 0.8332, 0.0137], ["N", 0.4995, 0.3309, 0.0129], ["N", 0.6658, 0.6654, 0.0129], ["N", 0.8317, 0.9977, 0.0131], ["N", 0.6693, 0.1647, 0.0134], ["N", 0.8307, 0.4984, 0.0138], ["N", 0.0003, 0.8317, 0.0139], ["N", 0.004, 0.3351, 0.0146], ["Ga", 0.1672, 0.6671, 0.0555], ["Ga", 0.3336, 0.0, 0.0547], ["Ga", 0.1664, 0.1666, 0.055], ["Ga", 0.3331, 0.4998, 0.0551], ["Ga", 0.5007, 0.8336, 0.0551], ["Ga", 0.4999, 0.333, 0.0548], ["Ga", 0.6665, 0.6667, 0.0548], ["Ga", 0.8329, 0.9993, 0.0549], ["Ga", 0.667, 0.1662, 0.0551], ["Ga", 0.8327, 0.4998, 0.0554], ["Ga", 0.0003, 0.8333, 0.0553], ["Ga", 0.001, 0.3334, 0.0557], ["N", 0.0, 0.5, 0.069], ["N", 0.1667, 0.8333, 0.069], ["N", 0.0, 0.0, 0.069], ["N", 0.1667, 0.3333, 0.069], ["N", 0.3333, 0.6667, 0.069], ["N", 0.3333, 0.1667, 0.069], ["N", 0.5, 0.5, 0.069], ["N", 0.6667, 0.8333, 0.069], ["N", 0.5, 0.0, 0.069], ["N", 0.6667, 0.3333, 0.069], ["N", 0.8333, 0.6667, 0.069], ["N", 0.8333, 0.1667, 0.069], ["Ga", 0.0, 0.5, 0.1106], ["Ga", 0.1667, 0.8333, 0.1106], ["Ga", 0.0, 0.0, 0.1106], ["Ga", 0.1667, 0.3333, 0.1106], ["Ga", 0.3333, 0.6667, 0.1106], ["Ga", 0.3333, 0.1667, 0.1106], ["Ga", 0.5, 0.5, 0.1106], ["Ga", 0.6667, 0.8333, 0.1106], ["Ga", 0.5, 0.0, 0.1106], ["Ga", 0.6667, 0.3333, 0.1106], ["Ga", 0.8333, 0.6667, 0.1106], ["Ga", 0.8333, 0.1667, 0.1106], ["N", 0.1667, 0.6667, 0.1243], ["N", 0.3333, 1.0, 0.1243], ["N", 0.1667, 0.1667, 0.1243], ["N", 0.3333, 0.5, 0.1243], ["N", 0.5, 0.8333, 0.1243], ["N", 0.5, 0.3333, 0.1243], ["N", 0.6667, 0.6667, 0.1243], ["N", 0.8333, 1.0, 0.1243], ["N", 0.6667, 0.1667, 0.1243], ["N", 0.8333, 0.5, 0.1243], ["N", 0.0, 0.8333, 0.1243], ["N", 1.0, 0.3333, 0.1243], ["Ga", 0.1667, 0.6667, 0.166], ["Ga", 0.3333, 1.0, 0.166], ["Ga", 0.1667, 0.1667, 0.166], ["Ga", 0.3333, 0.5, 0.166], ["Ga", 0.5, 0.8333, 0.166], ["Ga", 0.5, 0.3333, 0.166], ["Ga", 0.6667, 0.6667, 0.166], ["Ga", 0.8333, 1.0, 0.166], ["Ga", 0.6667, 0.1667, 0.166], ["Ga", 0.8333, 0.5, 0.166], ["Ga", 0.0, 0.8333, 0.166], ["Ga", 1.0, 0.3333, 0.166], ["N", 0.0, 0.5, 0.1796], ["N", 0.1667, 0.8333, 0.1796], ["N", 0.0, 0.0, 0.1796], ["N", 0.1667, 0.3333, 0.1796], ["N", 0.3333, 0.6667, 0.1796], ["N", 0.3333, 0.1667, 0.1796], ["N", 0.5, 0.5, 0.1796], ["N", 0.6667, 0.8333, 0.1796], ["N", 0.5, 0.0, 0.1796], ["N", 0.6667, 0.3333, 0.1796], ["N", 0.8333, 0.6667, 0.1796], ["N", 0.8333, 0.1667, 0.1796], ["Ga", 0.0, 0.5, 0.2213], ["Ga", 0.1667, 0.8333, 0.2213], ["Ga", 0.0, 0.0, 0.2213], ["Ga", 0.1667, 0.3333, 0.2213], ["Ga", 0.3333, 0.6667, 0.2213], ["Ga", 0.3333, 0.1667, 0.2213], ["Ga", 0.5, 0.5, 0.2213], ["Ga", 0.6667, 0.8333, 0.2213], ["Ga", 0.5, 0.0, 0.2213], ["Ga", 0.6667, 0.3333, 0.2213], ["Ga", 0.8333, 0.6667, 0.2213], ["Ga", 0.8333, 0.1667, 0.2213], ["N", 0.1667, 0.6667, 0.2349], ["N", 0.3333, 1.0, 0.2349], ["N", 0.1667, 0.1667, 0.2349], ["N", 0.3333, 0.5, 0.2349], ["N", 0.5, 0.8333, 0.2349], ["N", 0.5, 0.3333, 0.2349], ["N", 0.6667, 0.6667, 0.2349], ["N", 0.8333, 1.0, 0.2349], ["N", 0.6667, 0.1667, 0.2349], ["N", 0.8333, 0.5, 0.2349], ["N", 0.0, 0.8333, 0.2349], ["N", 1.0, 0.3333, 0.2349], ["H", 0.3333, 1.0, 0.2567], ["H", 0.1667, 0.1667, 0.2567], ["H", 0.3333, 0.5, 0.2567], ["H", 0.5, 0.8333, 0.2567], ["H", 0.6667, 0.6667, 0.2567], ["H", 0.6667, 0.1667, 0.2567], ["H", 0.8333, 0.5, 0.2567], ["H", 0.0, 0.8333, 0.2567], ["H", 1.0, 0.3333, 0.2567], ["O", 0.9771, 0.7208, 0.8116], ["Sc", 0.3733, 0.5162, 0.7197], ["Sc", 0.598, 0.2914, 0.8289], ["Y", 0.6625, 0.4807, 0.9354], ["Sc", 0.3532, 0.0288, 0.6601], ["O", 0.5051, 0.0066, 0.6372], ["O", 0.4931, 0.459, 0.7445], ["O", 0.9952, 0.5006, 0.9626], ["Y", 0.4885, 0.5044, 0.8784], ["O", 0.2554, 0.1204, 0.7463], ["O", 0.6947, 0.512, 0.687], ["Sc", 0.8616, 0.1827, 0.7145], ["O", 0.4001, 0.2386, 0.7956], ["O", 0.237, 0.9097, 0.7955], ["Sc", 0.5338, 0.0348, 0.7168], ["Sc", 0.924, 0.4652, 0.8828], ["Sc", 0.9214, 0.1354, 0.8162], ["O", 0.7531, 0.5026, 0.7395], ["O", 0.8296, 0.3063, 0.6876], ["Sc", 0.1648, 0.8191, 0.8354], ["O", 0.4999, 0.6428, 0.6893], ["O", 0.5443, 0.1253, 0.8558], ["O", 0.6711, 0.318, 0.9603], ["O", 0.1122, 0.5767, 0.9102], ["O", 0.4392, 0.3174, 0.8504], ["Sc", 0.6667, 0.6535, 0.6639], ["O", 0.7313, 0.3441, 0.6349], ["O", 0.3443, 0.6856, 0.9615], ["O", 0.4256, 0.7765, 0.9077], ["O", 0.1491, 0.5857, 0.7948], ["O", 0.4865, 0.4906, 0.9598], ["Y", 0.6592, 0.8576, 0.777], ["O", 0.3437, 0.8318, 0.849], ["Sc", 0.5677, 0.3541, 0.714], ["O", 0.2881, 0.6058, 0.7458], ["O", 0.0295, 0.0518, 0.7964], ["O", 0.3577, 0.1826, 0.636], ["O", 0.0539, 0.7882, 0.7451], ["Y", 0.7033, 0.1683, 0.9376], ["O", 0.3741, 0.5827, 0.8512], ["Sc", 0.0083, 0.6471, 0.9368], ["O", 0.3416, 0.4874, 0.9097], ["Sc", 0.3581, 0.3494, 0.6532], ["Sc", 0.3189, 0.3247, 0.9356], ["Sc", 0.3913, 0.08, 0.7717], ["O", 0.557, 0.6329, 0.7941], ["O", 0.9836, 0.9812, 0.6377], ["O", 0.4893, 0.3377, 0.9084], ["O", 0.5661, 0.1265, 0.7994], ["Sc", 0.0543, 0.0339, 0.8797], ["O", 0.3037, 0.1614, 0.9604], ["O", 0.8496, 0.5477, 0.9092], ["Y", 0.3891, 0.1358, 0.8836], ["Sc", 0.4802, 0.6619, 0.9356], ["O", 0.6793, 0.0169, 0.6874], ["O", 0.3615, 0.9198, 0.7434], ["O", 0.189, 0.0097, 0.8537], ["Sc", 0.1108, 0.4213, 0.767], ["O", 0.1822, 0.8676, 0.6373], ["O", 0.1999, 0.156, 0.9064], ["O", 0.8399, 0.6663, 0.9598], ["O", 0.8841, 0.2972, 0.9079], ["Sc", 0.9419, 0.515, 0.8179], ["Y", 0.4761, 0.8027, 0.6632], ["Sc", 0.2816, 0.6662, 0.8773], ["Sc", 0.8665, 0.6946, 0.7218], ["O", 0.7021, 0.0537, 0.7457], ["O", 0.368, 0.8869, 0.6893], ["O", 0.3614, 0.3265, 0.6959], ["O", 0.8547, 0.6651, 0.6381], ["O", 0.8243, 0.1318, 0.6371], ["O", 0.871, 0.1983, 0.9616], ["Y", 0.7485, 0.2719, 0.7686], ["Sc", 0.6722, 0.5546, 0.7735], ["O", 0.0362, 0.1595, 0.8507], ["O", 0.9778, 0.8822, 0.9084], ["O", 0.8046, 0.7648, 0.7617], ["O", 0.1936, 0.3323, 0.6371], ["O", 0.6426, 0.6565, 0.9116], ["Y", 0.8612, 0.4968, 0.6676], ["Sc", 0.1942, 0.8468, 0.7126], ["O", 0.1712, 0.3393, 0.9595], ["O", 0.2446, 0.383, 0.7966], ["O", 0.0765, 0.6099, 0.8533], ["O", 0.7952, 0.4036, 0.8485], ["Sc", 0.6856, 0.1699, 0.6589], ["O", 0.3258, 0.6668, 0.6358], ["Sc", 0.8448, 0.9953, 0.6639], ["O", 0.1813, 0.9924, 0.6889], ["Sc", 0.0162, 0.8639, 0.7816], ["O", 0.2986, 0.964, 0.9131], ["O", 0.0129, 0.6957, 0.6912], ["O", 0.5266, 0.1719, 0.6864], ["Sc", 0.3516, 0.8503, 0.9384], ["O", 0.7294, 0.4328, 0.7965], ["Sc", 0.3223, 0.3088, 0.7652], ["Sc", 0.0149, 0.8434, 0.6604], ["O", 0.5141, 0.0012, 0.9595], ["O", 0.9395, 0.337, 0.7434], ["O", 0.8386, 0.8107, 0.6863], ["Sc", 0.5279, 0.9755, 0.8283], ["O", 0.1606, 0.823, 0.9593], ["O", 0.5551, 0.2041, 0.7421], ["O", 0.4477, 0.8049, 0.7942], ["O", 0.9861, 0.9694, 0.9609], ["Sc", 0.1581, 0.9962, 0.9376], ["Sc", 0.8219, 0.8175, 0.9379], ["Sc", 0.1754, 0.1602, 0.711], ["O", 0.7192, 0.9827, 0.8157], ["Sc", 0.2746, 0.7556, 0.7714], ["O", 0.9277, 0.312, 0.8009], ["Sc", 0.3711, 0.5938, 0.8093], ["Sc", 0.0389, 0.3814, 0.9378], ["O", 0.1956, 0.3324, 0.7369], ["Y", 0.2329, 0.2014, 0.826], ["O", 0.9816, 0.1151, 0.6974], ["O", 0.6714, 0.8228, 0.6399], ["O", 0.6612, 0.8186, 0.9587], ["O", 0.5269, 0.5088, 0.6356]]}, "structure_after_r2scan": {"lattice_angstrom": [[9.567, 5.524, 0.0], [-9.567, 5.524, 0.0], [0.0, 0.0, 46.945]], "sites_fractional": [["Ga", 0.0013, 0.5007, 0.5901], ["Ga", 0.1693, 0.8383, 0.5987], ["Ga", 1.0, 0.0011, 0.5988], ["Ga", 0.1699, 0.3345, 0.5993], ["Ga", 0.3322, 0.6642, 0.5986], ["Ga", 0.3354, 0.1688, 0.597], ["Ga", 0.5043, 0.5041, 0.5965], ["Ga", 0.6679, 0.834, 0.5997], ["Ga", 0.5002, 0.0002, 0.5978], ["Ga", 0.671, 0.3347, 0.598], ["Ga", 0.8368, 0.6696, 0.5987], ["Ga", 0.8314, 0.1624, 0.599], ["N", 0.1673, 0.6704, 0.5839], ["N", 0.3354, 0.0016, 0.5839], ["N", 0.1663, 0.1661, 0.5843], ["N", 0.3346, 0.5004, 0.5836], ["N", 0.5017, 0.8335, 0.5849], ["N", 0.5051, 0.3358, 0.584], ["N", 0.672, 0.6711, 0.5844], ["N", 0.8331, 0.9986, 0.5843], ["N", 0.6679, 0.1665, 0.5841], ["N", 0.8349, 0.5035, 0.5834], ["N", 0.0016, 0.835, 0.5844], ["N", 1.0, 0.3314, 0.585], ["Ga", 0.1691, 0.6697, 0.5419], ["Ga", 0.3339, 0.0004, 0.5425], ["Ga", 0.1662, 0.1661, 0.5429], ["Ga", 0.3333, 0.5, 0.5426], ["Ga", 0.5011, 0.8337, 0.5432], ["Ga", 0.5006, 0.3335, 0.5425], ["Ga", 0.6677, 0.6681, 0.5428], ["Ga", 0.833, 0.999, 0.543], ["Ga", 0.6666, 0.1662, 0.5428], ["Ga", 0.8315, 0.5008, 0.5416], ["Ga", 0.0002, 0.8339, 0.543], ["Ga", 0.0, 0.3305, 0.5422], ["N", 0.0, 0.5, 0.5287], ["N", 0.1667, 0.8333, 0.5287], ["N", 0.0, 0.0, 0.5287], ["N", 0.1667, 0.3333, 0.5287], ["N", 0.3333, 0.6667, 0.5287], ["N", 0.3333, 0.1667, 0.5287], ["N", 0.5, 0.5, 0.5287], ["N", 0.6667, 0.8333, 0.5287], ["N", 0.5, 0.0, 0.5287], ["N", 0.6667, 0.3333, 0.5287], ["N", 0.8333, 0.6667, 0.5287], ["N", 0.8333, 0.1667, 0.5287], ["Ga", 0.0, 0.5, 0.487], ["Ga", 0.1667, 0.8333, 0.487], ["Ga", 0.0, 0.0, 0.487], ["Ga", 0.1667, 0.3333, 0.487], ["Ga", 0.3333, 0.6667, 0.487], ["Ga", 0.3333, 0.1667, 0.487], ["Ga", 0.5, 0.5, 0.487], ["Ga", 0.6667, 0.8333, 0.487], ["Ga", 0.5, 0.0, 0.487], ["Ga", 0.6667, 0.3333, 0.487], ["Ga", 0.8333, 0.6667, 0.487], ["Ga", 0.8333, 0.1667, 0.487], ["N", 0.1667, 0.6667, 0.4734], ["N", 0.3333, 1.0, 0.4734], ["N", 0.1667, 0.1667, 0.4734], ["N", 0.3333, 0.5, 0.4734], ["N", 0.5, 0.8333, 0.4734], ["N", 0.5, 0.3333, 0.4734], ["N", 0.6667, 0.6667, 0.4734], ["N", 0.8333, 1.0, 0.4734], ["N", 0.6667, 0.1667, 0.4734], ["N", 0.8333, 0.5, 0.4734], ["N", 0.0, 0.8333, 0.4734], ["N", 1.0, 0.3333, 0.4734], ["Ga", 0.1667, 0.6667, 0.4317], ["Ga", 0.3333, 1.0, 0.4317], ["Ga", 0.1667, 0.1667, 0.4317], ["Ga", 0.3333, 0.5, 0.4317], ["Ga", 0.5, 0.8333, 0.4317], ["Ga", 0.5, 0.3333, 0.4317], ["Ga", 0.6667, 0.6667, 0.4317], ["Ga", 0.8333, 1.0, 0.4317], ["Ga", 0.6667, 0.1667, 0.4317], ["Ga", 0.8333, 0.5, 0.4317], ["Ga", 0.0, 0.8333, 0.4317], ["Ga", 1.0, 0.3333, 0.4317], ["N", 0.0, 0.5, 0.4181], ["N", 0.1667, 0.8333, 0.4181], ["N", 0.0, 0.0, 0.4181], ["N", 0.1667, 0.3333, 0.4181], ["N", 0.3333, 0.6667, 0.4181], ["N", 0.3333, 0.1667, 0.4181], ["N", 0.5, 0.5, 0.4181], ["N", 0.6667, 0.8333, 0.4181], ["N", 0.5, 0.0, 0.4181], ["N", 0.6667, 0.3333, 0.4181], ["N", 0.8333, 0.6667, 0.4181], ["N", 0.8333, 0.1667, 0.4181], ["Ga", 0.0, 0.5, 0.3764], ["Ga", 0.1667, 0.8333, 0.3764], ["Ga", 0.0, 0.0, 0.3764], ["Ga", 0.1667, 0.3333, 0.3764], ["Ga", 0.3333, 0.6667, 0.3764], ["Ga", 0.3333, 0.1667, 0.3764], ["Ga", 0.5, 0.5, 0.3764], ["Ga", 0.6667, 0.8333, 0.3764], ["Ga", 0.5, 0.0, 0.3764], ["Ga", 0.6667, 0.3333, 0.3764], ["Ga", 0.8333, 0.6667, 0.3764], ["Ga", 0.8333, 0.1667, 0.3764], ["N", 0.1667, 0.6667, 0.3627], ["N", 0.3333, 1.0, 0.3627], ["N", 0.1667, 0.1667, 0.3627], ["N", 0.3333, 0.5, 0.3627], ["N", 0.5, 0.8333, 0.3627], ["N", 0.5, 0.3333, 0.3627], ["N", 0.6667, 0.6667, 0.3627], ["N", 0.8333, 1.0, 0.3627], ["N", 0.6667, 0.1667, 0.3627], ["N", 0.8333, 0.5, 0.3627], ["N", 0.0, 0.8333, 0.3627], ["N", 1.0, 0.3333, 0.3627], ["H", 0.3333, 1.0, 0.341], ["H", 0.1667, 0.1667, 0.341], ["H", 0.3333, 0.5, 0.341], ["H", 0.5, 0.8333, 0.341], ["H", 0.6667, 0.6667, 0.341], ["H", 0.6667, 0.1667, 0.341], ["H", 0.8333, 0.5, 0.341], ["H", 0.0, 0.8333, 0.341], ["H", 1.0, 0.3333, 0.341], ["Ga", 0.9982, 0.4993, 0.0018], ["Ga", 0.1643, 0.8307, 0.0001], ["Ga", 0.9971, 0.9981, 0.9998], ["Ga", 0.1658, 0.3329, 0.9993], ["Ga", 0.3323, 0.6668, 0.0004], ["Ga", 0.3297, 0.1654, 0.9994], ["Ga", 0.4965, 0.4984, 0.9998], ["Ga", 0.6637, 0.8327, 0.9986], ["Ga", 0.5021, 0.9996, 0.9995], ["Ga", 0.6658, 0.3301, 0.0001], ["Ga", 0.8334, 0.6668, 0.0005], ["Ga", 0.8394, 0.1697, 0.0002], ["N", 0.1657, 0.6667, 0.0141], ["N", 0.3332, 0.9991, 0.0126], ["N", 0.1633, 0.1657, 0.0136], ["N", 0.3318, 0.4994, 0.0136], ["N", 0.5003, 0.8337, 0.0138], ["N", 0.4984, 0.3314, 0.013], ["N", 0.6652, 0.6657, 0.013], ["N", 0.8308, 0.9986, 0.0131], ["N", 0.6686, 0.1655, 0.0134], ["N", 0.8304, 0.499, 0.0139], ["N", 0.9997, 0.8321, 0.014], ["N", 0.0028, 0.3355, 0.0144], ["Ga", 0.167, 0.6671, 0.0555], ["Ga", 0.3336, 0.0, 0.0547], ["Ga", 0.166, 0.1667, 0.055], ["Ga", 0.3329, 0.4997, 0.0551], ["Ga", 0.5006, 0.8337, 0.0551], ["Ga", 0.4997, 0.3331, 0.0549], ["Ga", 0.6663, 0.6668, 0.0548], ["Ga", 0.8327, 0.9995, 0.0548], ["Ga", 0.6669, 0.1663, 0.0551], ["Ga", 0.8327, 0.5, 0.0554], ["Ga", 0.0001, 0.8333, 0.0553], ["Ga", 0.0008, 0.3334, 0.0556], ["N", 0.0, 0.5, 0.069], ["N", 0.1667, 0.8333, 0.069], ["N", 0.0, 0.0, 0.069], ["N", 0.1667, 0.3333, 0.069], ["N", 0.3333, 0.6667, 0.069], ["N", 0.3333, 0.1667, 0.069], ["N", 0.5, 0.5, 0.069], ["N", 0.6667, 0.8333, 0.069], ["N", 0.5, 0.0, 0.069], ["N", 0.6667, 0.3333, 0.069], ["N", 0.8333, 0.6667, 0.069], ["N", 0.8333, 0.1667, 0.069], ["Ga", 0.0, 0.5, 0.1106], ["Ga", 0.1667, 0.8333, 0.1106], ["Ga", 0.0, 0.0, 0.1106], ["Ga", 0.1667, 0.3333, 0.1106], ["Ga", 0.3333, 0.6667, 0.1106], ["Ga", 0.3333, 0.1667, 0.1106], ["Ga", 0.5, 0.5, 0.1106], ["Ga", 0.6667, 0.8333, 0.1106], ["Ga", 0.5, 0.0, 0.1106], ["Ga", 0.6667, 0.3333, 0.1106], ["Ga", 0.8333, 0.6667, 0.1106], ["Ga", 0.8333, 0.1667, 0.1106], ["N", 0.1667, 0.6667, 0.1243], ["N", 0.3333, 1.0, 0.1243], ["N", 0.1667, 0.1667, 0.1243], ["N", 0.3333, 0.5, 0.1243], ["N", 0.5, 0.8333, 0.1243], ["N", 0.5, 0.3333, 0.1243], ["N", 0.6667, 0.6667, 0.1243], ["N", 0.8333, 1.0, 0.1243], ["N", 0.6667, 0.1667, 0.1243], ["N", 0.8333, 0.5, 0.1243], ["N", 0.0, 0.8333, 0.1243], ["N", 1.0, 0.3333, 0.1243], ["Ga", 0.1667, 0.6667, 0.166], ["Ga", 0.3333, 1.0, 0.166], ["Ga", 0.1667, 0.1667, 0.166], ["Ga", 0.3333, 0.5, 0.166], ["Ga", 0.5, 0.8333, 0.166], ["Ga", 0.5, 0.3333, 0.166], ["Ga", 0.6667, 0.6667, 0.166], ["Ga", 0.8333, 1.0, 0.166], ["Ga", 0.6667, 0.1667, 0.166], ["Ga", 0.8333, 0.5, 0.166], ["Ga", 0.0, 0.8333, 0.166], ["Ga", 1.0, 0.3333, 0.166], ["N", 0.0, 0.5, 0.1796], ["N", 0.1667, 0.8333, 0.1796], ["N", 0.0, 0.0, 0.1796], ["N", 0.1667, 0.3333, 0.1796], ["N", 0.3333, 0.6667, 0.1796], ["N", 0.3333, 0.1667, 0.1796], ["N", 0.5, 0.5, 0.1796], ["N", 0.6667, 0.8333, 0.1796], ["N", 0.5, 0.0, 0.1796], ["N", 0.6667, 0.3333, 0.1796], ["N", 0.8333, 0.6667, 0.1796], ["N", 0.8333, 0.1667, 0.1796], ["Ga", 0.0, 0.5, 0.2213], ["Ga", 0.1667, 0.8333, 0.2213], ["Ga", 0.0, 0.0, 0.2213], ["Ga", 0.1667, 0.3333, 0.2213], ["Ga", 0.3333, 0.6667, 0.2213], ["Ga", 0.3333, 0.1667, 0.2213], ["Ga", 0.5, 0.5, 0.2213], ["Ga", 0.6667, 0.8333, 0.2213], ["Ga", 0.5, 0.0, 0.2213], ["Ga", 0.6667, 0.3333, 0.2213], ["Ga", 0.8333, 0.6667, 0.2213], ["Ga", 0.8333, 0.1667, 0.2213], ["N", 0.1667, 0.6667, 0.2349], ["N", 0.3333, 1.0, 0.2349], ["N", 0.1667, 0.1667, 0.2349], ["N", 0.3333, 0.5, 0.2349], ["N", 0.5, 0.8333, 0.2349], ["N", 0.5, 0.3333, 0.2349], ["N", 0.6667, 0.6667, 0.2349], ["N", 0.8333, 1.0, 0.2349], ["N", 0.6667, 0.1667, 0.2349], ["N", 0.8333, 0.5, 0.2349], ["N", 0.0, 0.8333, 0.2349], ["N", 1.0, 0.3333, 0.2349], ["H", 0.3333, 1.0, 0.2567], ["H", 0.1667, 0.1667, 0.2567], ["H", 0.3333, 0.5, 0.2567], ["H", 0.5, 0.8333, 0.2567], ["H", 0.6667, 0.6667, 0.2567], ["H", 0.6667, 0.1667, 0.2567], ["H", 0.8333, 0.5, 0.2567], ["H", 0.0, 0.8333, 0.2567], ["H", 1.0, 0.3333, 0.2567], ["O", 0.9629, 0.7242, 0.813], ["Sc", 0.36, 0.5123, 0.7205], ["Sc", 0.587, 0.2903, 0.829], ["Y", 0.6582, 0.4814, 0.9353], ["Sc", 0.3422, 0.0291, 0.6603], ["O", 0.4954, 0.0066, 0.6376], ["O", 0.4783, 0.456, 0.7455], ["O", 0.994, 0.5026, 0.9625], ["Y", 0.4839, 0.5056, 0.8786], ["O", 0.243, 0.1197, 0.7466], ["O", 0.6757, 0.5045, 0.6857], ["Sc", 0.8469, 0.1799, 0.7147], ["O", 0.3862, 0.2366, 0.7963], ["O", 0.2241, 0.9071, 0.7959], ["Sc", 0.5205, 0.0345, 0.7172], ["Sc", 0.917, 0.4656, 0.8823], ["Sc", 0.9113, 0.1333, 0.8176], ["O", 0.7395, 0.5118, 0.7385], ["O", 0.8154, 0.3057, 0.6884], ["Sc", 0.1542, 0.8198, 0.8358], ["O", 0.4872, 0.6402, 0.6896], ["O", 0.5379, 0.126, 0.8561], ["O", 0.6683, 0.321, 0.9607], ["O", 0.1066, 0.5755, 0.9099], ["O", 0.4309, 0.3176, 0.8511], ["Sc", 0.6542, 0.652, 0.6642], ["O", 0.7238, 0.3452, 0.6353], ["O", 0.3414, 0.6861, 0.9617], ["O", 0.4203, 0.775, 0.9078], ["O", 0.1205, 0.5845, 0.7934], ["O", 0.4829, 0.4903, 0.9601], ["Y", 0.6487, 0.858, 0.7775], ["O", 0.3334, 0.8333, 0.8499], ["Sc", 0.554, 0.3535, 0.7142], ["O", 0.2823, 0.6031, 0.7484], ["O", 0.0234, 0.0556, 0.7977], ["O", 0.3503, 0.1851, 0.6362], ["O", 0.0417, 0.7971, 0.7454], ["Y", 0.6989, 0.1726, 0.9374], ["O", 0.3682, 0.5839, 0.8518], ["Sc", 0.0045, 0.6477, 0.9365], ["O", 0.3376, 0.4865, 0.9102], ["Sc", 0.3497, 0.3515, 0.6536], ["Sc", 0.315, 0.3239, 0.9358], ["Sc", 0.3776, 0.0788, 0.7721], ["O", 0.5501, 0.632, 0.7953], ["O", 0.9736, 0.981, 0.6378], ["O", 0.4845, 0.3373, 0.9087], ["O", 0.5508, 0.1224, 0.8], ["Sc", 0.0478, 0.0316, 0.8805], ["O", 0.3012, 0.1613, 0.9607], ["O", 0.8445, 0.5478, 0.9093], ["Y", 0.3826, 0.1354, 0.8838], ["Sc", 0.476, 0.6617, 0.9356], ["O", 0.668, 0.0178, 0.688], ["O", 0.3482, 0.9174, 0.744], ["O", 0.1821, 0.0112, 0.8544], ["Sc", 0.0937, 0.4172, 0.7683], ["O", 0.1731, 0.8686, 0.6373], ["O", 0.1947, 0.1547, 0.907], ["O", 0.837, 0.6656, 0.96], ["O", 0.8775, 0.2986, 0.9079], ["Sc", 0.9283, 0.5203, 0.8176], ["Y", 0.4656, 0.8033, 0.6637], ["Sc", 0.2745, 0.6676, 0.8773], ["Sc", 0.8566, 0.704, 0.7224], ["O", 0.6867, 0.0493, 0.7467], ["O", 0.3557, 0.8865, 0.6898], ["O", 0.3485, 0.3273, 0.6964], ["O", 0.8467, 0.6653, 0.6385], ["O", 0.8134, 0.1316, 0.6375], ["O", 0.8658, 0.1997, 0.9614], ["Y", 0.7348, 0.2603, 0.7701], ["Sc", 0.6616, 0.5542, 0.7734], ["O", 0.0253, 0.1569, 0.8523], ["O", 0.9757, 0.8796, 0.9091], ["O", 0.7934, 0.7688, 0.7626], ["O", 0.185, 0.3339, 0.6374], ["O", 0.6392, 0.6569, 0.9119], ["Y", 0.851, 0.4974, 0.6685], ["Sc", 0.1817, 0.8502, 0.713], ["O", 0.1667, 0.34, 0.9596], ["O", 0.2325, 0.3834, 0.7976], ["O", 0.0672, 0.611, 0.8531], ["O", 0.7837, 0.4054, 0.8487], ["Sc", 0.6748, 0.1711, 0.6591], ["O", 0.3153, 0.6679, 0.6362], ["Sc", 0.8348, 0.9953, 0.664], ["O", 0.1708, 0.9948, 0.6889], ["Sc", 0.0064, 0.8672, 0.7826], ["O", 0.2952, 0.9639, 0.9135], ["O", 0.0016, 0.6987, 0.692], ["O", 0.5132, 0.1708, 0.6869], ["Sc", 0.3495, 0.8513, 0.9386], ["O", 0.7193, 0.4306, 0.7961], ["Sc", 0.3071, 0.3063, 0.766], ["Sc", 0.0047, 0.8428, 0.6603], ["O", 0.5131, 0.0021, 0.9596], ["O", 0.924, 0.3312, 0.7442], ["O", 0.8267, 0.8112, 0.6865], ["Sc", 0.5173, 0.9736, 0.8289], ["O", 0.1584, 0.8231, 0.9595], ["O", 0.5446, 0.2042, 0.7429], ["O", 0.4352, 0.8006, 0.7955], ["O", 0.9824, 0.9679, 0.9613], ["Sc", 0.1549, 0.9959, 0.938], ["Sc", 0.818, 0.8163, 0.9382], ["Sc", 0.163, 0.1613, 0.7112], ["O", 0.7086, 0.9824, 0.8162], ["Sc", 0.2638, 0.7529, 0.772], ["O", 0.9177, 0.3061, 0.8013], ["Sc", 0.367, 0.593, 0.8097], ["Sc", 0.0357, 0.3831, 0.9373], ["O", 0.1817, 0.3302, 0.7376], ["Y", 0.2237, 0.2056, 0.8272], ["O", 0.9689, 0.1146, 0.6977], ["O", 0.6613, 0.8231, 0.6402], ["O", 0.6577, 0.8161, 0.9591], ["O", 0.5163, 0.51, 0.6355]]}, "definitions": "The barrier for holes is the channel's valence edge less the insulator's, and that for electrons is the insulator's conduction edge less the channel's. By our own rule, the glass's valence edge passes over one filled level for every 20 anions, which in oxides usually puts it 0.2 to 0.7 eV under the highest, and with nitrogen can put it further. Its conduction edge passes over up to as many empty levels that are spread over fewer than ten atoms.", "run_times": ["r²SCAN and HSE06 on the channel's crystal (4 atoms): 11 s on 16 vCPUs (Intel Xeon).", "melt, quench and vibrations of the glass with PET-MAD, 6 runs (100 atoms): 1,062 to 2,041 s each on 4 vCPUs (AMD EPYC, Intel Xeon).", "r²SCAN relaxation of the glass in the DFT code, 6 runs (100 atoms): 71 to 405 s each on 16 vCPUs (AMD EPYC, Intel Xeon).", "levels of the glass in the DFT code, once with HSE06 and twice with dielectric-dependent PBE0, 6 runs (100 atoms): 217 to 459 s each on 16 vCPUs (AMD EPYC, Intel Xeon).", "melt and quench of the insulator on the channel with PET-MAD, 10 runs (287 atoms): 608 to 1,584 s each on 16 vCPUs (AMD EPYC, Intel Xeon).", "r²SCAN relaxation of the stack in the DFT code, 10 runs (377 atoms): 322 to 886 s each on 16 vCPUs (AMD EPYC, Intel Xeon)."]}